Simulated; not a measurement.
{"material": "amorphous Ni₅₀Y₅₀", "nominal_atomic_percent": {"Ni": 50.0, "Y": 50.0}, "how_its_cells_were_made": "The learned potential PET-MAD-S 1.6 cooled 6 melts of about 100 atoms (starting temperature 1600 to 1900 K) at 13 to 15 K/ps, with its pressure corrected to DFT's, to 45% of their starting temperature, and then to 300 K in a few ps. VASP, in r²SCAN at one k-point, without spin, then relaxed each glass's atoms and volume at 0 K. So fast a quench leaves more disorder than a real glass has, and the composition may really crystallise or unmix.", "cell": "Number 6 of 6. One cell's values scatter about the glass's.", "atoms_in_the_cell": {"Ni": 50, "Y": 50}, "structure": {"method": "A learned potential's quench, relaxed in r²SCAN by VASP.", "cubic_cell_side_angstrom": 12.663, "positions_angstrom": {"Ni": [[2.65, 3.93, 9.4], [7.54, 6.06, 7.83], [7.41, 1.12, 1.9], [4.58, 5.34, 1.36], [12.18, 0.62, 5.96], [4.67, 9.96, 3.05], [10.05, 1.74, 5.64], [0.89, 0.91, 3.45], [1.58, 11.19, 9.77], [12.64, 9.11, 4.95], [3.28, 12.08, 8.17], [8.86, 10.64, 11.87], [4.24, 4.59, 3.9], [10.8, 4.47, 9.41], [2.95, 2.45, 3.8], [8.99, 2.7, 0.63], [2.39, 1.93, 11.0], [0.28, 1.1, 11.86], [8.85, 12.52, 10.44], [6.95, 11.35, 6.01], [8.75, 10.25, 9.47], [12.04, 8.41, 7.24], [4.97, 0.17, 6.56], [9.03, 10.38, 2.49], [6.19, 10.25, 10.72], [4.18, 9.69, 12.06], [4.73, 2.65, 5.45], [10.47, 8.78, 3.66], [5.58, 5.9, 11.73], [4.58, 7.6, 6.73], [3.05, 8.9, 1.56], [0.2, 7.68, 12.55], [11.8, 5.03, 3.02], [12.59, 5.48, 0.84], [12.63, 12.32, 1.27], [8.16, 8.53, 1.32], [6.52, 3.82, 7.77], [3.86, 11.26, 1.2], [2.27, 6.34, 9.25], [11.54, 2.47, 7.63], [11.14, 1.14, 3.63], [6.29, 5.94, 2.95], [10.39, 8.91, 10.74], [1.22, 5.73, 4.72], [5.24, 8.0, 10.87], [7.77, 1.87, 9.02], [5.11, 0.83, 0.8], [8.65, 7.17, 5.96], [10.89, 9.96, 8.61], [10.3, 4.58, 1.25]], "Y": [[7.11, 1.4, 11.74], [7.55, 5.08, 0.65], [1.85, 7.66, 6.66], [10.41, 2.23, 10.74], [6.65, 11.96, 8.69], [11.37, 6.57, 5.33], [9.8, 0.04, 0.94], [3.59, 9.36, 9.28], [2.08, 4.57, 2.3], [7.08, 9.01, 4.12], [3.81, 7.31, 3.9], [9.16, 6.58, 3.0], [6.37, 5.43, 5.49], [2.8, 6.93, 12.12], [0.27, 4.96, 8.03], [4.38, 10.28, 5.98], [4.54, 2.1, 8.57], [5.59, 7.9, 1.13], [9.97, 0.15, 7.83], [8.54, 12.45, 4.09], [5.06, 0.04, 3.64], [10.75, 9.23, 0.77], [0.31, 8.36, 9.89], [11.64, 11.25, 3.64], [11.51, 11.56, 10.79], [3.08, 4.47, 6.35], [6.88, 8.7, 7.85], [7.78, 4.51, 10.08], [12.6, 3.16, 4.88], [12.03, 2.48, 1.38], [9.21, 3.12, 3.37], [4.87, 5.92, 8.98], [2.39, 0.87, 5.84], [0.93, 1.32, 8.93], [0.48, 10.96, 7.14], [4.3, 3.51, 11.89], [0.54, 7.67, 2.65], [7.84, 8.11, 11.23], [3.95, 12.3, 11.09], [2.08, 10.8, 3.36], [9.95, 7.16, 8.54], [9.39, 3.96, 7.11], [7.11, 1.74, 6.17], [2.45, 1.05, 1.24], [9.72, 9.74, 6.16], [6.67, 11.06, 0.85], [5.66, 3.04, 2.52], [10.69, 6.12, 11.72], [0.76, 4.12, 11.28], [1.45, 10.38, 12.57]]}}, "density": {"method": "The volume that VASP's r²SCAN gave after the learned potential's quench.", "known_error": "Against 31 measured amorphous metals it was 3% high on average, and its root-mean-square error in a change was 9%.", "g_per_cm3": 6.04}, "resistivity": {"method": "Calculated by the Kubo–Greenwood formula, in r²SCAN without spin, by our plane-wave PAW DFT code, at 500 eV on a shifted 3×3×3 mesh. The formula's delta function is broadened to a half-width of 0.1 eV at 1/e of its height. The conductivity is averaged over the axes. The structure is VASP's relaxed one, with no thermal motion, so the temperature enters only by the Fermi function. Spin–orbit coupling, localisation beyond the cell, and a real sample's impurities, voids and surfaces are left out.", "known_error": "It narrowly missed our bar on 93 measured amorphous metals with under 40% of Mn, Fe and Co. It was about 10% low on average, and the root-mean-square error of the logarithm was 26% (32% among films), against 53% for one constant. By a split made afterwards, the 71 that are based on transition metals give 21% against 28%, with 83% of clearly different pairs in the right order, where our bar is 85%. All ten that measure over 300 µΩ cm came out at 0.4 to 0.7 of that. Only one of the 93 held nitrogen, and none was a boride or phosphide of an early transition metal.", "at_300_k_microohm_cm": 177.0, "at_other_broadenings_microohm_cm": {"0.05 eV": 173.0, "0.2 eV": 188.0, "0.4 eV": 191.0}, "notes_on_the_results": {"cautions": ["Among the checked alloys that were calculated at 100 to 200 µΩ cm, one constant did as well as this method (22%), so a small difference from another such alloy may not be real."]}}, "density_of_states": {"method": "Our sums over the same levels, in r²SCAN without spin, by our plane-wave PAW DFT code, each broadened by exp(−x²/s²) with s = 0.15 eV, and counting both spins.", "known_error": "It wasn't checked against measurements. A measured Sommerfeld coefficient is larger than the bare one, by the electrons' coupling to vibrations and spins.", "at_the_fermi_level_per_ev_and_atom": 0.78}, "run_times": ["r²SCAN ground state and Kubo–Greenwood sums in our DFT code (100 atoms): 381 s on 16 vCPUs (AMD EPYC)."]}